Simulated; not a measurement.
{"formula": "BaAuTe2", "space_group": "I-42d", "property": "Bader charges", "method": {"name": "r²SCAN+rVV10, with Bader's analysis of the density", "program": "our DFT code", "known_error": "In our tests on over 100 crystals, our DFT code's and VASP's mean charges of an element differed by 0.01 e in the median, and by about 0.3 e at most, in perchlorates, where our DFT code's match a calculation with all the electrons."}, "notes": ["A Bader charge is not an oxidation state: in a salt it's usually smaller, and in an alloy it also counts how the atoms share the space.", "Our own script averages the atoms' charges, and gives any maximum of the density on a bond between two like atoms of a non-metal or metalloid to those atoms.", "Electrons between the atoms, as in an electride, count as an atom's unless the density has a maximum there.", "The values leave out spin–orbit coupling."], "structure": {"cell": {"a": 8.319, "c": 7.544}, "sites": [["Ba", "4a", 0, 0, 0], ["Au", "4b", 0, 0, 0.5], ["Te", "8d", 0.3276, 0.25, 0.125]], "relaxed_in": "r²SCAN+rVV10", "starting_structure": "a calculated one from the Alexandria database"}, "values": {"mean_charges_e": {"Ba": 1.4, "Au": -0.36, "Te": -0.52}, "mean_basin_volumes_Å3": {"Ba": 29.0, "Au": 26.3, "Te": 37.6}}, "ground_state": {"method": "r²SCAN+rVV10", "program": "our DFT code", "energy_above_hull_meV_per_atom": 103, "magnetic_order": "none"}, "run_times": {"this_property": ["Our DFT code, r²SCAN+rVV10 single point with Bader charges (8 atoms, 7×7×7 k-mesh): 40 s on 4 vCPUs (Intel Xeon)."]}}